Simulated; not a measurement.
{"formula": "CsCaIrCl6", "space_group": "P312", "property": "band gap", "method": {"name": "HSE06, without phonons or spin–orbit coupling, but for the values that name the coupling", "program": "dft", "known_error": "We have no test on such crystals, and in our tests on nine compounds of Pd, Pt or Ir without moments, none an oxide, fluoride or chloride, HSE06 missed the measured gap by 0.3 eV on average, either way."}, "notes": ["If this gap lies between the filled and the empty d levels of Ir, excitations within that shell can absorb light far below it.", "HSE06's band edges were sought on its k-mesh, at points where the ground state's bands lie at or near their edges, and where its own levels pointed to a narrower gap. So a place that symmetry doesn't fix is usually taken from those bands, and is only rough.", "The change that spin–orbit coupling makes to the gap is from HSE06 made self-consistent with it.", "Coordinates of k are in the reciprocal axes of the conventional cell."], "structure": {"cell": {"a": 6.564, "c": 7.731}, "sites": [["Cs", "1a", 0, 0, 0], ["Ca", "1d", "1/3", "2/3", 0.5], ["Ir", "1f", "2/3", "1/3", 0.5], ["Cl", "6l", 0.3793, 0.0415, 0.6816]], "relaxed_in": "r²SCAN+rVV10", "starting_structure": "a calculated one from the Alexandria database"}, "values": {"band_gap_eV": 3.85, "gap_type": "indirect", "valence_top_at": "M", "conduction_bottom_at": "near k = (0.67, −0.33, 0.17)", "least_direct_gap_eV": 3.88, "least_direct_gap_at": "near k = (0.44, −0.22, 0.31)", "band_gap_with_spin_orbit_eV": 3.64, "gap_type_with_spin_orbit": "direct, or nearly so", "least_direct_gap_with_spin_orbit_eV": 3.64}, "ground_state": {"method": "r²SCAN+rVV10", "program": "dft", "energy_above_hull_meV_per_atom": 65, "band_gap_eV": 2.61, "band_gap_with_spin_orbit_eV": 2.4, "magnetic_order": "none"}, "run_times": {"this_property": ["HSE06 single point with band energies, 2 runs (9 atoms): 18 s (3×3×3 k-mesh, bands at 5 k-points) and 20 s (48 k-points, bands at 4 k-points) on 16 vCPUs.", "HSE06+SOC single point with band energies (9 atoms, 3×3×3 k-mesh, bands at 5 k-points): 3.3 min on 16 vCPUs (Intel Xeon).", "Together these used 62 vCPU-minutes."]}}